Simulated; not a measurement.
{"formula": "KAgOsBr6", "space_group": "P312", "property": "a calculation that gave no result", "of": {"calculation": "magnetocrystalline anisotropy", "settings": {"functional": "r2SCAN", "self-consistent": false}}, "method": {"name": "magnetocrystalline anisotropy, for the crystal as relaxed in r²SCAN+rVV10", "program": "dft"}, "notes": ["The remaining notes are on the crystal's structure and ground state.", "Without a U, the gap in r²SCAN+rVV10 of a compound with moments on an open d shell can be several times too narrow.", "The magnetic orders were compared without spin–orbit coupling, which is strong on Os, and can change which is lowest.", "r²SCAN+rVV10 can choose the wrong magnetic order, or give one to a crystal that really has none."], "caution": "The crystal's structure or ground state is in some doubt; see the notes after the results.", "structure": {"cell": {"a": 7.018, "c": 6.672}, "sites": [["K", "1a", 0, 0, 0], ["Ag", "1d", "1/3", "2/3", 0.5], ["Os", "1f", "2/3", "1/3", 0.5], ["Br", "6l", 0.3852, 0.0368, 0.7161]], "relaxed_in": "r²SCAN+rVV10", "starting_structure": "a calculated one from the Alexandria database"}, "ground_state": {"method": "r²SCAN+rVV10", "program": "dft", "energy_above_hull_meV_per_atom": 65, "magnetic_order": "antiferromagnetic"}, "notes_on_the_results": {"notes": ["The anisotropy is not settled, since second variation couldn't be solved, and self-consistent runs alone aren't made for an order of so low a symmetry. The finest k-mesh has 30 points, with a smearing of 0.05 eV.", "The remaining notes are on the crystal's structure and ground state.", "A distortion to a lower symmetry strains the crystal by up to 1.7% and shifts atoms by up to 0.08 Å, which is averaged out in the structure that is given."]}, "run_times": {"this_calculation": ["r²SCAN single point with force-theorem magnetic anisotropy, stopped by an error (18 atoms, 30 k-points, spin-polarised): 2.9 min on 16 vCPUs (Intel Xeon).", "r²SCAN single point (18 atoms, 30 k-points, spin-polarised): 51 s on 16 vCPUs (Intel Xeon).", "pymatgen, Ewald sums of magnetic dipoles: 1 s on 4 vCPUs (AMD EPYC).", "Together these used 60 vCPU-minutes."]}}